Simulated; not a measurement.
{"subject": "cubic SrTiO₃ with Ce on 12.5% of the Ti sites (2.1×10²¹ cm⁻³)", "series": ["Dopants on 12.5% of the Ti sites of cubic SrTiO₃ (2.1×10²¹ cm⁻³)", "Ce on Ti in cubic SrTiO₃"], "host": {"name": "cubic SrTiO₃", "space_group": "Pm-3m", "conventional_vectors_ang": {"a": [3.907, 0.0, 0.0], "b": [0.0, 3.907, 0.0], "c": [0.0, 0.0, 3.907]}, "about": "Its lattice was relaxed beforehand in our DFT code, with r²SCAN. It's kept cubic, as at room temperature, though its octahedra would turn at 0 K.", "conduction_edge_at": "Γ", "valence_edge_at": "R"}, "cell": {"about": "One neutral dopant in a periodic cell with the undoped lattice, so the dopants form an ordered array, all of them substitutional, with no pairs, clusters or compensating defects. It doesn't show whether so much can be dissolved, or how much of it would be active in a real sample. In particular, one neutral dopant can't form a negative DX centre by taking another's electron.", "formula": "Sr8Ti7O24Ce", "nearest_dopants_apart_ang": 7.8, "vectors_ang": [[7.813, 0.0, 0.0], [0.0, 7.813, 0.0], [0.0, 0.0, 7.813]]}, "structure": {"method": "r²SCAN in VASP 6.6.1 (our patched build), on a k-mesh of 4×4×4, shifted off Γ, with our own optimiser. PBEsol first relaxed 6 starts with no symmetry in a cell of 80 atoms: the dopant on its site, with its neighbours moved out or in, with a bond broken in either of two ways, and shaken. r²SCAN then relaxed the lowest few there, each with the symmetry that it nearly had, and the best once more with no symmetry and a bond stretched. The lowest, and up to three others that might be lower at this concentration, were then relaxed in this cell. A form with less symmetry is taken only if it's lower by about 0.03 eV. In r²SCAN, a dopant whose valence differs from the replaced atom's began with a moment, and unless one is given lost it, or was lower without it. A hybrid's own relaxation, which wasn't run, might trap a carrier that this leaves free.", "site": "Ti site, beside 6 O", "point_group": "m-3m", "keeps_the_site's_symmetry": true, "dopant's_move_ang": 0.0, "bonds_ang": ["O 2.085", "O 2.085", "O 2.085", "O 2.085", "O 2.085", "O 2.085"], "the_replaced_atom's_bonds_ang": ["O 1.953", "O 1.953", "O 1.953", "O 1.953", "O 1.953", "O 1.953"], "atoms_near_the_dopant_ang": ["Ce 0.000 0.000 0.000", "O -2.085 0.000 0.000", "O 0.000 -2.085 0.000", "O 0.000 0.000 -2.085", "O 0.000 0.000 2.085", "O 0.000 2.085 0.000", "O 2.085 0.000 0.000", "Sr -1.994 -1.994 -1.994", "Sr -1.994 -1.994 1.995", "Sr -1.994 1.995 -1.994", "Sr -1.994 1.995 1.995", "Sr 1.995 -1.994 -1.994", "Sr 1.995 -1.994 1.995", "Sr 1.995 1.995 -1.994", "Sr 1.995 1.995 1.995"], "notes": ["Some starts went lower by distorting the host throughout the cell, and those forms weren't taken."]}, "lattice_strain": {"method": "r²SCAN in VASP 6.6.1 (our patched build): the doped cell's stress, less the undoped cell's and corrected for the plane waves' cutoff and the forces left on its atoms, over the host's stiffness. This is the strain that would free the cell, to first order, averaged over the dopant's orientations. It includes the free carriers' own effect. The bands below are at the undoped lattice, and the gap's further change is the undoped host's under this strain, in r²SCAN.", "known_error": "Against measured lattices, for 17 dopants in Si, Ge, diamond, GaAs, GaSb and two oxides, the median error in the strain over the dopants' density was 0.25 Å³, or 9%, with every sign right, which passed our check. In those oxides, Nb's in SrTiO₃ was 1% too large, and Sn's in In₂O₃ 37% too small. It has no layered host.", "mean_linear_strain_percent": 1.747, "linear_strain_over_the_dopants'_density_ang3": 8.33, "gap's_further_change_eV": -0.117}, "bands": {"method": "Each method is a self-consistent run in VASP 6.6.1 (our patched build) on the structure above, with a Gaussian smearing of 0.08 eV and no spin–orbit coupling. Our own script unfolds its orbitals by projecting them on the host's Bloch states. A doped cell's band edge is where most of the weight of the host's edge state has gone, so the dopant's own states may lie in the gap beyond it. Where the dopant splits degenerate states, an edge or valley is the mean of those that fold onto one k-point of the cell. Changes are from the same cell with no dopant, and an edge's own shift is against the mean potential at the cores of the host's atoms beyond the dopant's neighbours. A share on an atom is that of the weight within all the atoms' spheres. Carriers count as free where over half of their orbital (or 35%, if that gives a whole number of them) lies on the host's few states nearest the edge, or nearly all on its nearest dozen, and the edge itself holds some. Two filled orbitals that share one such state evenly count as one. The plane waves reach 430 eV, with the PAW files Ce_GW, O_GW, Sr_sv and Ti_sv. The array folds host states near the conduction edge onto each other, and the dopant's self-consistent potential mixes them. The scattering potential is the root-mean-square matrix element between those that first become nearly level, about 0.09 eV from the edge and 0.80 Å⁻¹ apart, times the cell's volume. Where a second band is nearly level at the same wavevector, the mean includes the element with it too, which may be zero by symmetry. In the Born approximation the rate of scattering between them goes as its square. It isn't a mobility, and says nothing of scattering between other states. It's left out where the dopant mixes them strongly with further levels. Levels are from the doped cell's valence edge, and their ranges are over the k-points that were run. The dopant's own are the states with over a quarter of their weight on it, within the energies that were looked at.", "known_error": "For 11 isovalent dopants in tetrahedral hosts and In₂O₃, HSE06's change of gap, with the lattice free, always had the measured sign, and a median error of 0.02 eV, or 18% (15 to 34% in the meta-GGAs). It missed our check on the differences between one host's dopants. In our tests on F in ZnO and Al in Si, a cutoff of 620 eV with finer grids moved the meta-GGAs' change of gap, Fermi level and mass by at most 1%. For Al in 54 atoms of Si, a finer k-mesh moved HSE06's by 3%, 1% and under 1%. The array's shape matters. For 147 dopants in two shapes of cell, scaled to one concentration, r²SCAN's change of gap differed by a median of 0.012 eV (28% of it), and for one in ten by over 0.04 eV, or more than its own size.", "HSE06, a screened hybrid": {"k_mesh": "3×3×3, through Γ", "spin": "It was run without spin.", "outcome": "It gives no free carriers.", "undoped_gap_eV": 3.307, "gap_change_eV": 0.19, "conduction_edge": {"shift_eV": 0.088, "weight_kept_percent": 67, "on_the_dopant_percent": 0.3, "split_between": [{"shift_eV": 0.088, "weight_percent": 67}, {"shift_eV": 0.721, "weight_percent": 29}]}, "valence_edge": {"shift_eV": -0.102, "weight_kept_percent": 98, "on_the_dopant_percent": 0.0}, "gap_between_the_cell's_filled_and_empty_bands_at_the_k_points_run_eV": 3.428, "scattering_potential_for_electrons_eV_ang3": 140.0, "dopant's_own_levels": [{"shell": "f", "lies": "in the conduction band", "mean_eV": 5.55, "range_eV": [5.07, 6.14], "filled_percent": 0, "on_the_dopant_percent": 65}], "energies_looked_at_eV": [-1.1, 6.0], "notes": ["The cell's own gap is narrower than that between these edges, since other states lie between them."]}, "r²SCAN, a meta-GGA": {"k_mesh": "6×6×6, shifted off Γ", "spin": "It was run without spin.", "outcome": "It gives no free carriers.", "undoped_gap_eV": 2.279, "gap_change_eV": 0.164, "conduction_edge": {"shift_eV": 0.068, "weight_kept_percent": 64, "on_the_dopant_percent": 0.2, "split_between": [{"shift_eV": 0.068, "weight_percent": 64}, {"shift_eV": 0.698, "weight_percent": 31}]}, "valence_edge": {"shift_eV": -0.096, "weight_kept_percent": 98, "on_the_dopant_percent": 0.0, "split_between": [{"shift_eV": -0.191, "weight_percent": 8}, {"shift_eV": -0.087, "weight_percent": 90}]}, "gap_between_the_cell's_filled_and_empty_bands_at_the_k_points_run_eV": 2.332, "scattering_potential_for_electrons_eV_ang3": 140.0, "dopant's_own_levels": [{"shell": "f", "lies": "in the conduction band", "mean_eV": 3.86, "range_eV": [3.26, 4.82], "filled_percent": 0, "on_the_dopant_percent": 62}], "energies_looked_at_eV": [-1.0, 4.7], "notes": ["The cell's own gap is narrower than that between these edges, since other states lie between them."]}, "TASK, a meta-GGA made for band gaps": {"k_mesh": "6×6×6, shifted off Γ", "spin": "It was run without spin.", "outcome": "It gives no free carriers.", "undoped_gap_eV": 2.708, "gap_change_eV": 0.174, "conduction_edge": {"shift_eV": 0.091, "weight_kept_percent": 62, "on_the_dopant_percent": 0.1, "split_between": [{"shift_eV": 0.091, "weight_percent": 62}, {"shift_eV": 0.708, "weight_percent": 33}]}, "valence_edge": {"shift_eV": -0.083, "weight_kept_percent": 98, "on_the_dopant_percent": 0.0, "split_between": [{"shift_eV": -0.174, "weight_percent": 10}, {"shift_eV": -0.073, "weight_percent": 87}]}, "gap_between_the_cell's_filled_and_empty_bands_at_the_k_points_run_eV": 2.687, "scattering_potential_for_electrons_eV_ang3": 140.0, "impurity_bands_in_the_gap": [{"mean_eV": 0.06, "range_eV": [-0.4, 0.19], "filled_percent": 100, "on_the_dopant_percent": 12, "on_its_neighbours_percent": 46, "can_hold_electrons": 2}], "dopant's_own_levels": [{"shell": "f", "lies": "in the conduction band", "mean_eV": 4.21, "range_eV": [3.65, 5.12], "filled_percent": 0, "on_the_dopant_percent": 64}], "energies_looked_at_eV": [-1.1, 5.1], "notes": ["The cell's own gap is narrower than that between these edges, since other states lie between them."]}, "LAK, a meta-GGA made for gaps and bonding": {"k_mesh": "6×6×6, shifted off Γ", "spin": "It was run without spin.", "outcome": "It gives no free carriers.", "undoped_gap_eV": 2.488, "gap_change_eV": 0.168, "conduction_edge": {"shift_eV": 0.069, "weight_kept_percent": 64, "on_the_dopant_percent": 0.2, "split_between": [{"shift_eV": 0.069, "weight_percent": 64}, {"shift_eV": 0.716, "weight_percent": 31}]}, "valence_edge": {"shift_eV": -0.099, "weight_kept_percent": 98, "on_the_dopant_percent": 0.0, "split_between": [{"shift_eV": -0.197, "weight_percent": 9}, {"shift_eV": -0.09, "weight_percent": 89}]}, "gap_between_the_cell's_filled_and_empty_bands_at_the_k_points_run_eV": 2.55, "scattering_potential_for_electrons_eV_ang3": 150.0, "dopant's_own_levels": [{"shell": "f", "lies": "in the conduction band", "mean_eV": 4.07, "range_eV": [3.44, 5.02], "filled_percent": 0, "on_the_dopant_percent": 62}], "energies_looked_at_eV": [-1.0, 4.9], "notes": ["The cell's own gap is narrower than that between these edges, since other states lie between them."]}, "agreement": "The methods agree on the number of free carriers. At the undoped lattice the gap widens in HSE06, r²SCAN, TASK and LAK."}, "run_times": ["PBEsol relaxation of a doped cell in VASP, 6 runs (80 atoms): 827 to 2,644 s each on 8 vCPUs (AMD EPYC).", "r²SCAN relaxation of a doped cell in VASP (80 atoms): 1,570 s on 16 vCPUs (Intel Xeon).", "r²SCAN relaxation of a doped cell in VASP, 2 runs (80 atoms): 8,676 to 9,403 s each on 32 vCPUs (AMD EPYC, Intel Xeon).", "r²SCAN relaxation of a doped cell in VASP (40 atoms): 679 s on 8 vCPUs (AMD EPYC).", "r²SCAN stress of the doped cell in VASP (40 atoms): 1,031 s on 8 vCPUs (AMD EPYC).", "r²SCAN stress of the undoped cell in VASP (40 atoms): 393 s on 16 vCPUs (AMD EPYC).", "r²SCAN bands of the doped cell in VASP (40 atoms): 483 s on 16 vCPUs (AMD EPYC).", "r²SCAN bands of the undoped cell in VASP (40 atoms): 291 s on 16 vCPUs (AMD EPYC).", "TASK bands of the doped cell in VASP (40 atoms): 488 s on 16 vCPUs (Intel Xeon).", "TASK bands of the undoped cell in VASP (40 atoms): 344 s on 16 vCPUs (AMD EPYC).", "LAK bands of the doped cell in VASP (40 atoms): 414 s on 16 vCPUs (AMD EPYC).", "LAK bands of the undoped cell in VASP (40 atoms): 421 s on 16 vCPUs (AMD EPYC).", "HSE06 bands of the doped cell in VASP (40 atoms): 5,999 s on 32 vCPUs (AMD EPYC).", "HSE06 bands of the undoped cell in VASP (40 atoms): 2,588 s on 32 vCPUs (AMD EPYC)."]}